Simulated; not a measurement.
{"series": "H, at the vacancy that O222 leaves in a stack of amorphous HfO₂ on amorphous SiO₂, and in stacks of the same bonding, by the share of Zr among Hf and Zr", "what_changes": "the share of Zr among Hf and Zr", "about": "These values are gathered from the members' own records, and the series may have further members that aren't given here. A pair of members is compared in the methods that have both. The methods disagree on it if two put it in opposite orders, each by more than any stated margin, and it's otherwise too close to tell if one is within that margin. Signs are counted likewise. A percentage is null where the mean size is within the margin. Agreement between methods doesn't show that they're right.", "quantities": [{"quantity": "the binding energy against the free atoms or radicals, in eV, with the Fermi level at mid-gap in the material that each member names", "methods_and_checks": [{"for": ["0%: a vacancy of O, with amorphous HfO₂"], "about": "Plane-wave PAW DFT, with waves that fade out about a cutoff of 510 eV and end at 561, the one k-point (¼, ¼, ¼) and 0.01 eV of Gaussian smearing. The meta-GGA r²SCAN and the screened hybrid HSE06 each relaxed all the atoms, at a fixed lattice. The learned potential PET-MAD proposed the forms. Each defect is in its lowest held charge, and a group such as OH is whole unless a note says otherwise. A layer's band edges are calculated apart, in the same functional on a k-mesh, and lined up by the potential at its inner atoms. They are the bulk material's, and lack a thin layer's confinement, though a monolayer's are those of the lone sheet. A crystal's have r²SCAN's shift from spin–orbit coupling, which nothing else has, and a glass's lie in the tails of its bands. Against 10 measured activation energies of H₂'s reaction with dangling bonds and of the H's loss, with zero-point terms, HSE06 was 0.35 eV off on average (16% of their size). That missed our marks, but beat predicting no change between like cases. The others' mean misses were: HISS 0.36 eV (17%), r²SCAN 0.39 eV (18%). At the Si and Ge of a channel, its barriers counted from H₂ in the gas were on average 0.33 eV too low (21%), and its energies to free an H atom 0.48 eV too high (18%). Some of the measured barriers count from H₂ dissolved in the oxide, which could move that first error by 0.1 eV (6%) either way. Those are all in Si, SiGe, SiC or SiO₂, and no other material's, passivant's or step's energy was checked. r²SCAN's anharmonic X–H stretches were on average 2.6% from 12 measured ones, some of them on free surfaces. That failed our check, as it did no better between like cases than predicting no change. Against 10 measured levels of dangling bonds at Si and SiC under SiO₂, HSE06 was 0.58 eV off on average (28% of the gap). That failed our check, as it did no better between like cases than predicting no change. On Si its +1/0 levels were on average 0.31 eV too low (28%), and its 0/−1 levels 0.13 eV too high (12%). On SiC those of a C adatom over a second-layer C, which may not be the measured centre, were 2.01 eV too high (62%). Against 46 measured levels of main-group defects in bulk crystals, placed in the middle of such stacks' channels, HSE06 gave a value for 43, and was 0.13 eV off on average (7% of the gap). That missed our marks, but beat predicting no change between like cases. Against 24 measured levels of transition metals placed likewise, HSE06 was 0.18 eV off on average (13% of the gap). That passed our check. Against 9 measured levels in insulators, which are less surely assigned, HSE06 gave a value for 7, and was 0.54 eV off on average (8% of the insulator's calculated gap), mostly too low. That missed our marks, but beat predicting no change between like cases. Against 36 measured valence offsets at insulators, HSE06 was 0.73 eV off on average (36% of their size), mostly too low. That missed our marks, but beat predicting no change between like cases. HSE06's isotropic hyperfine couplings were a median of 22% from 9 measured ones. That missed our marks, but beat predicting no change between like cases. For amorphous HfO₂ on amorphous SiO₂, the HSE06 barrier for holes from amorphous HfO₂ into amorphous SiO₂, as a mean over its interfaces, is 0.37 eV (36%) under the median of 2 laboratories' measurements."}, {"for": ["50%: a vacancy of O, with amorphous Hf₀.₅Zr₀.₅O₂", "100%: a vacancy of O, with amorphous ZrO₂"], "about": "Plane-wave PAW DFT, with waves that fade out about a cutoff of 510 eV and end at 561, the one k-point (¼, ¼, ¼) and 0.01 eV of Gaussian smearing. The meta-GGA r²SCAN and the screened hybrid HSE06 each relaxed all the atoms, at a fixed lattice. The learned potential PET-MAD proposed the forms. Each defect is in its lowest held charge, and a group such as OH is whole unless a note says otherwise. A layer's band edges are calculated apart, in the same functional on a k-mesh, and lined up by the potential at its inner atoms. They are the bulk material's, and lack a thin layer's confinement, though a monolayer's are those of the lone sheet. A crystal's have r²SCAN's shift from spin–orbit coupling, which nothing else has, and a glass's lie in the tails of its bands. Against 10 measured activation energies of H₂'s reaction with dangling bonds and of the H's loss, with zero-point terms, HSE06 was 0.35 eV off on average (16% of their size). That missed our marks, but beat predicting no change between like cases. The others' mean misses were: HISS 0.36 eV (17%), r²SCAN 0.39 eV (18%). At the Si and Ge of a channel, its barriers counted from H₂ in the gas were on average 0.33 eV too low (21%), and its energies to free an H atom 0.48 eV too high (18%). Some of the measured barriers count from H₂ dissolved in the oxide, which could move that first error by 0.1 eV (6%) either way. Those are all in Si, SiGe, SiC or SiO₂, and no other material's, passivant's or step's energy was checked. r²SCAN's anharmonic X–H stretches were on average 2.6% from 12 measured ones, some of them on free surfaces. That failed our check, as it did no better between like cases than predicting no change. Against 10 measured levels of dangling bonds at Si and SiC under SiO₂, HSE06 was 0.58 eV off on average (28% of the gap). That failed our check, as it did no better between like cases than predicting no change. On Si its +1/0 levels were on average 0.31 eV too low (28%), and its 0/−1 levels 0.13 eV too high (12%). On SiC those of a C adatom over a second-layer C, which may not be the measured centre, were 2.01 eV too high (62%). Against 46 measured levels of main-group defects in bulk crystals, placed in the middle of such stacks' channels, HSE06 gave a value for 43, and was 0.13 eV off on average (7% of the gap). That missed our marks, but beat predicting no change between like cases. Against 24 measured levels of transition metals placed likewise, HSE06 was 0.18 eV off on average (13% of the gap). That passed our check. Against 9 measured levels in insulators, which are less surely assigned, HSE06 gave a value for 7, and was 0.54 eV off on average (8% of the insulator's calculated gap), mostly too low. That missed our marks, but beat predicting no change between like cases. Against 36 measured valence offsets at insulators, HSE06 was 0.73 eV off on average (36% of their size), mostly too low. That missed our marks, but beat predicting no change between like cases. HSE06's isotropic hyperfine couplings were a median of 22% from 9 measured ones. That missed our marks, but beat predicting no change between like cases."}], "members": [{"member": "0%: a vacancy of O, with amorphous HfO₂", "note": "At mid-gap HSE06 has the charge +2 when bare, and +3 with the passivant. In HSE06's charge +3 the passivant has left the vacancy's neighbours, and bonds only to O50. The vacancy has itself moved or spread, so that charge's energies and levels include a rearrangement, which the bare defect's may lack. In HSE06's charge +2 the passivant has left the vacancy's neighbours, and bonds only to O50. That charge's energies and levels are those of the open vacancy with the passivant beside it. Bare: In r²SCAN charge +2 lies 0.79 eV lower, by its relaxation alone, once the defect has moved to a site nearby, which isn't counted here. With the passivant: In HSE06 these atoms have left their sites in the clean stack, by up to 1.9 Å: in charge +3, O80; in charge −1, O207. The energies and levels of such a charge include that rearrangement. With the passivant: In charge −1 the atoms ended in different forms in HSE06 and r²SCAN, so part of their difference is one of structure. With the passivant: In HSE06's charge +3 the stack has rebonded well beyond the defect, and an atom over 5 Å away has moved by over 1 Å. Its energy and levels include that rearrangement. With the passivant: In HSE06's charge −1 the defect's rebonding has left Si136 short of a bond, about 6 Å away and 2.1 Å into the amorphous SiO₂ from interface 1, amorphous HfO₂ under amorphous SiO₂. A carrier on such an atom counts as staying at the defect, but the place given and the model of the images don't follow it there. ", "HSE06": 3.02, "HISS": 3.18, "r²SCAN": 2.92}, {"member": "50%: a vacancy of O, with amorphous Hf₀.₅Zr₀.₅O₂", "note": "At mid-gap HSE06 has the charge +2 when bare, and +3 with the passivant. In HSE06's charge +3 the passivant has left the vacancy's neighbours, and bonds only to O50. The vacancy has itself moved or spread, so that charge's energies and levels include a rearrangement, which the bare defect's may lack. In HSE06's charge +2 the passivant has left the vacancy's neighbours, and bonds only to O50. That charge's energies and levels are those of the open vacancy with the passivant beside it. Bare: In r²SCAN charge +2 lies 0.85 eV lower, by its relaxation alone, once the defect has moved to a site nearby, which isn't counted here. With the passivant: In HSE06 these atoms have left their sites in the clean stack, by up to 1.5 Å: in charge +3, O80. The energies and levels of such a charge include that rearrangement. With the passivant: In HSE06's charge +3 the stack has rebonded well beyond the defect, and an atom over 5 Å away has moved by over 1 Å. Its energy and levels include that rearrangement.", "HSE06": 3.17, "HISS": 3.35, "r²SCAN": 3.1}, {"member": "100%: a vacancy of O, with amorphous ZrO₂", "note": "At mid-gap HSE06 has the charge +2 when bare, and +3 with the passivant. In HSE06's charge +3 the passivant has left the vacancy's neighbours, and bonds only to O50. The vacancy has itself moved or spread, so that charge's energies and levels include a rearrangement, which the bare defect's may lack. In HSE06's charge +2 the passivant has left the vacancy's neighbours, and bonds only to O50. The vacancy has itself moved or spread, so that charge's energies and levels include a rearrangement, which the bare defect's may lack. Bare: In HSE06's charge +2 every held start rebonded, so that the defect left the site at which it was made, or spread into the glass. A level to a charge that stayed includes that rearrangement, which needn't be undone when the carrier returns. With the passivant: In HSE06 these atoms have left their sites in the clean stack, by up to 2.0 Å: in charge +3, O44, O72 and O80; in charge +2, O80. The energies and levels of such a charge include that rearrangement. With the passivant: In HSE06's charge +3 and +2 the stack has rebonded well beyond the defect, and an atom over 5 Å away has moved by over 1 Å. Its energy and levels include that rearrangement.", "HSE06": 3.31, "HISS": 3.44, "r²SCAN": 3.13}], "agreement": {"margin": 0.05, "all methods": {"on_each_member's_sign": {"agree": 3, "disagree": 0}, "on_each_pair's_order": {"agree": 2, "disagree": 0, "too_close_to_tell": 1}}, "HISS against HSE06": {"on_each_member's_sign": {"agree": 3, "disagree": 0}, "on_each_pair's_order": {"agree": 3, "disagree": 0}, "mean_difference": 0.157, "mean_absolute_difference_as_percent_of_the_mean_size": 4.9, "mean_absolute_difference_in_changes_between_members_as_percent_of_their_mean_size": 17.2}, "r²SCAN against HSE06": {"on_each_member's_sign": {"agree": 3, "disagree": 0}, "on_each_pair's_order": {"agree": 2, "disagree": 0, "too_close_to_tell": 1}, "mean_difference": -0.117, "mean_absolute_difference_as_percent_of_the_mean_size": 3.7, "mean_absolute_difference_in_changes_between_members_as_percent_of_their_mean_size": 37.9}}}, {"quantity": "the energy that passivation takes up, in eV, with atoms exchanged with their elements and the Fermi level at mid-gap in the material that each member names", "methods_and_checks": [{"for": ["0%: a vacancy of O, with amorphous HfO₂"], "about": "Plane-wave PAW DFT, with waves that fade out about a cutoff of 510 eV and end at 561, the one k-point (¼, ¼, ¼) and 0.01 eV of Gaussian smearing. The meta-GGA r²SCAN and the screened hybrid HSE06 each relaxed all the atoms, at a fixed lattice. The learned potential PET-MAD proposed the forms. Each defect is in its lowest held charge, and a group such as OH is whole unless a note says otherwise. A layer's band edges are calculated apart, in the same functional on a k-mesh, and lined up by the potential at its inner atoms. They are the bulk material's, and lack a thin layer's confinement, though a monolayer's are those of the lone sheet. A crystal's have r²SCAN's shift from spin–orbit coupling, which nothing else has, and a glass's lie in the tails of its bands. Against 10 measured activation energies of H₂'s reaction with dangling bonds and of the H's loss, with zero-point terms, HSE06 was 0.35 eV off on average (16% of their size). That missed our marks, but beat predicting no change between like cases. The others' mean misses were: HISS 0.36 eV (17%), r²SCAN 0.39 eV (18%). At the Si and Ge of a channel, its barriers counted from H₂ in the gas were on average 0.33 eV too low (21%), and its energies to free an H atom 0.48 eV too high (18%). Some of the measured barriers count from H₂ dissolved in the oxide, which could move that first error by 0.1 eV (6%) either way. Those are all in Si, SiGe, SiC or SiO₂, and no other material's, passivant's or step's energy was checked. r²SCAN's anharmonic X–H stretches were on average 2.6% from 12 measured ones, some of them on free surfaces. That failed our check, as it did no better between like cases than predicting no change. Against 10 measured levels of dangling bonds at Si and SiC under SiO₂, HSE06 was 0.58 eV off on average (28% of the gap). That failed our check, as it did no better between like cases than predicting no change. On Si its +1/0 levels were on average 0.31 eV too low (28%), and its 0/−1 levels 0.13 eV too high (12%). On SiC those of a C adatom over a second-layer C, which may not be the measured centre, were 2.01 eV too high (62%). Against 46 measured levels of main-group defects in bulk crystals, placed in the middle of such stacks' channels, HSE06 gave a value for 43, and was 0.13 eV off on average (7% of the gap). That missed our marks, but beat predicting no change between like cases. Against 24 measured levels of transition metals placed likewise, HSE06 was 0.18 eV off on average (13% of the gap). That passed our check. Against 9 measured levels in insulators, which are less surely assigned, HSE06 gave a value for 7, and was 0.54 eV off on average (8% of the insulator's calculated gap), mostly too low. That missed our marks, but beat predicting no change between like cases. Against 36 measured valence offsets at insulators, HSE06 was 0.73 eV off on average (36% of their size), mostly too low. That missed our marks, but beat predicting no change between like cases. HSE06's isotropic hyperfine couplings were a median of 22% from 9 measured ones. That missed our marks, but beat predicting no change between like cases. For amorphous HfO₂ on amorphous SiO₂, the HSE06 barrier for holes from amorphous HfO₂ into amorphous SiO₂, as a mean over its interfaces, is 0.37 eV (36%) under the median of 2 laboratories' measurements."}, {"for": ["50%: a vacancy of O, with amorphous Hf₀.₅Zr₀.₅O₂", "100%: a vacancy of O, with amorphous ZrO₂"], "about": "Plane-wave PAW DFT, with waves that fade out about a cutoff of 510 eV and end at 561, the one k-point (¼, ¼, ¼) and 0.01 eV of Gaussian smearing. The meta-GGA r²SCAN and the screened hybrid HSE06 each relaxed all the atoms, at a fixed lattice. The learned potential PET-MAD proposed the forms. Each defect is in its lowest held charge, and a group such as OH is whole unless a note says otherwise. A layer's band edges are calculated apart, in the same functional on a k-mesh, and lined up by the potential at its inner atoms. They are the bulk material's, and lack a thin layer's confinement, though a monolayer's are those of the lone sheet. A crystal's have r²SCAN's shift from spin–orbit coupling, which nothing else has, and a glass's lie in the tails of its bands. Against 10 measured activation energies of H₂'s reaction with dangling bonds and of the H's loss, with zero-point terms, HSE06 was 0.35 eV off on average (16% of their size). That missed our marks, but beat predicting no change between like cases. The others' mean misses were: HISS 0.36 eV (17%), r²SCAN 0.39 eV (18%). At the Si and Ge of a channel, its barriers counted from H₂ in the gas were on average 0.33 eV too low (21%), and its energies to free an H atom 0.48 eV too high (18%). Some of the measured barriers count from H₂ dissolved in the oxide, which could move that first error by 0.1 eV (6%) either way. Those are all in Si, SiGe, SiC or SiO₂, and no other material's, passivant's or step's energy was checked. r²SCAN's anharmonic X–H stretches were on average 2.6% from 12 measured ones, some of them on free surfaces. That failed our check, as it did no better between like cases than predicting no change. Against 10 measured levels of dangling bonds at Si and SiC under SiO₂, HSE06 was 0.58 eV off on average (28% of the gap). That failed our check, as it did no better between like cases than predicting no change. On Si its +1/0 levels were on average 0.31 eV too low (28%), and its 0/−1 levels 0.13 eV too high (12%). On SiC those of a C adatom over a second-layer C, which may not be the measured centre, were 2.01 eV too high (62%). Against 46 measured levels of main-group defects in bulk crystals, placed in the middle of such stacks' channels, HSE06 gave a value for 43, and was 0.13 eV off on average (7% of the gap). That missed our marks, but beat predicting no change between like cases. Against 24 measured levels of transition metals placed likewise, HSE06 was 0.18 eV off on average (13% of the gap). That passed our check. Against 9 measured levels in insulators, which are less surely assigned, HSE06 gave a value for 7, and was 0.54 eV off on average (8% of the insulator's calculated gap), mostly too low. That missed our marks, but beat predicting no change between like cases. Against 36 measured valence offsets at insulators, HSE06 was 0.73 eV off on average (36% of their size), mostly too low. That missed our marks, but beat predicting no change between like cases. HSE06's isotropic hyperfine couplings were a median of 22% from 9 measured ones. That missed our marks, but beat predicting no change between like cases."}], "members": [{"member": "0%: a vacancy of O, with amorphous HfO₂", "note": "At mid-gap HSE06 has the charge +2 when bare, and +3 with the passivant. In HSE06's charge +3 the passivant has left the vacancy's neighbours, and bonds only to O50. The vacancy has itself moved or spread, so that charge's energies and levels include a rearrangement, which the bare defect's may lack. In HSE06's charge +2 the passivant has left the vacancy's neighbours, and bonds only to O50. That charge's energies and levels are those of the open vacancy with the passivant beside it. Bare: In r²SCAN charge +2 lies 0.79 eV lower, by its relaxation alone, once the defect has moved to a site nearby, which isn't counted here. With the passivant: In HSE06 these atoms have left their sites in the clean stack, by up to 1.9 Å: in charge +3, O80; in charge −1, O207. The energies and levels of such a charge include that rearrangement. With the passivant: In charge −1 the atoms ended in different forms in HSE06 and r²SCAN, so part of their difference is one of structure. With the passivant: In HSE06's charge +3 the stack has rebonded well beyond the defect, and an atom over 5 Å away has moved by over 1 Å. Its energy and levels include that rearrangement. With the passivant: In HSE06's charge −1 the defect's rebonding has left Si136 short of a bond, about 6 Å away and 2.1 Å into the amorphous SiO₂ from interface 1, amorphous HfO₂ under amorphous SiO₂. A carrier on such an atom counts as staying at the defect, but the place given and the model of the images don't follow it there. ", "HSE06": -0.76, "HISS": -0.92, "r²SCAN": -0.58}, {"member": "50%: a vacancy of O, with amorphous Hf₀.₅Zr₀.₅O₂", "note": "At mid-gap HSE06 has the charge +2 when bare, and +3 with the passivant. In HSE06's charge +3 the passivant has left the vacancy's neighbours, and bonds only to O50. The vacancy has itself moved or spread, so that charge's energies and levels include a rearrangement, which the bare defect's may lack. In HSE06's charge +2 the passivant has left the vacancy's neighbours, and bonds only to O50. That charge's energies and levels are those of the open vacancy with the passivant beside it. Bare: In r²SCAN charge +2 lies 0.85 eV lower, by its relaxation alone, once the defect has moved to a site nearby, which isn't counted here. With the passivant: In HSE06 these atoms have left their sites in the clean stack, by up to 1.5 Å: in charge +3, O80. The energies and levels of such a charge include that rearrangement. With the passivant: In HSE06's charge +3 the stack has rebonded well beyond the defect, and an atom over 5 Å away has moved by over 1 Å. Its energy and levels include that rearrangement.", "HSE06": -0.91, "HISS": -1.09, "r²SCAN": -0.76}, {"member": "100%: a vacancy of O, with amorphous ZrO₂", "note": "At mid-gap HSE06 has the charge +2 when bare, and +3 with the passivant. In HSE06's charge +3 the passivant has left the vacancy's neighbours, and bonds only to O50. The vacancy has itself moved or spread, so that charge's energies and levels include a rearrangement, which the bare defect's may lack. In HSE06's charge +2 the passivant has left the vacancy's neighbours, and bonds only to O50. The vacancy has itself moved or spread, so that charge's energies and levels include a rearrangement, which the bare defect's may lack. Bare: In HSE06's charge +2 every held start rebonded, so that the defect left the site at which it was made, or spread into the glass. A level to a charge that stayed includes that rearrangement, which needn't be undone when the carrier returns. With the passivant: In HSE06 these atoms have left their sites in the clean stack, by up to 2.0 Å: in charge +3, O44, O72 and O80; in charge +2, O80. The energies and levels of such a charge include that rearrangement. With the passivant: In HSE06's charge +3 and +2 the stack has rebonded well beyond the defect, and an atom over 5 Å away has moved by over 1 Å. Its energy and levels include that rearrangement.", "HSE06": -1.05, "HISS": -1.18, "r²SCAN": -0.8}], "agreement": {"margin": 0.05, "all methods": {"on_each_member's_sign": {"agree": 3, "disagree": 0}, "on_each_pair's_order": {"agree": 2, "disagree": 0, "too_close_to_tell": 1}}, "HISS against HSE06": {"on_each_member's_sign": {"agree": 3, "disagree": 0}, "on_each_pair's_order": {"agree": 3, "disagree": 0}, "mean_difference": -0.157, "mean_absolute_difference_as_percent_of_the_mean_size": 17.3, "mean_absolute_difference_in_changes_between_members_as_percent_of_their_mean_size": 17.2}, "r²SCAN against HSE06": {"on_each_member's_sign": {"agree": 3, "disagree": 0}, "on_each_pair's_order": {"agree": 2, "disagree": 0, "too_close_to_tell": 1}, "mean_difference": 0.193, "mean_absolute_difference_as_percent_of_the_mean_size": 21.3, "mean_absolute_difference_in_changes_between_members_as_percent_of_their_mean_size": 34.5}}}, {"quantity": "the level +3/+2 with the passivant, in eV over the valence edge of the material that each member names"}, {"quantity": "the level +3/+1 with the passivant, in eV over the valence edge of the material that each member names"}, {"quantity": "the level +2/+1 with the passivant, in eV over the valence edge of the material that each member names"}]}